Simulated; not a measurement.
{"formula": "BaAu5Sn2", "space_group": "Immm", "property": "orbital make-up of the electronic states", "method": {"name": "r²SCAN, with Löwdin's projections of the states", "program": "our DFT code", "known_error": "In our tests on 61 crystals, our DFT code and VASP agreed within 0.05 eV on a centre and 1 point on a share nine times in ten, but another choice of orbitals often changes a share by 10 to 60% of itself, and typically moves a centre by 0.1 eV, or by 0.3 for an early metal's d and 0.7 for a metal's p."}, "notes": ["Our DFT code projects the states on free atoms' orbitals, made orthogonal by Löwdin's method, and our own script averages over energy, so counts and shares are approximate.", "A shell's centre is the mean energy of the middle 80% of its filled states, over all its element's atoms, and its marks are the means around their 10% and 90% points. Its count includes its share of the bonds, so a formally empty shell has one too.", "Energies are from the Fermi level, and states are counted down to −12 eV, or −17 for Ba 5p, Sn 5s and Sn 5p. A shell may have gaps between its marks, so its centre is a mean and needn't be a level. Weight in a distant band can pull a mark far out, and the centre too.", "Densities of states are of both spins, and are converged to about 5%, except beside narrow peaks and in dips. Those at the Fermi level are averaged over about 0.1 eV, so beside a steep edge they take in its tail.", "The rest of the states lies in shells that aren't named, such as most elements' outer s, or in no orbital, as between the atoms. Most metals' empty p shells aren't projected on, so their neighbours' counts and shares take in part of that weight.", "The empty d shell of Ba is projected on for the shares, and not for the counts.", "The d shell of Ba is wide enough to take in part of the neighbours' states, so its weight at the Fermi level can be too high.", "These states are calculated without spin–orbit coupling, which would split Au 5d, Ba 5p and Sn 5p."], "caution": "The crystal's structure or ground state is in some doubt; see the notes after the results.", "values": {"filled_shells": {"Ba 5p": {"electrons_per_atom": 6.0, "centre_eV": -13.71, "lower_mark_eV": -13.8, "upper_mark_eV": -13.4}, "Au 5d": {"electrons_per_atom": 9.7, "centre_eV": -4.5, "lower_mark_eV": -5.9, "upper_mark_eV": -3.0}, "Sn 5s": {"electrons_per_atom": 1.6, "centre_eV": -7.51, "lower_mark_eV": -9.5, "upper_mark_eV": -1.9}, "Sn 5p": {"electrons_per_atom": 3.1, "centre_eV": -3.24, "lower_mark_eV": -6.5, "upper_mark_eV": -0.5}}, "states_at_the_fermi_level_per_eV_per_atom": 0.36, "mean_states_per_eV_per_atom_in_ranges_from_the_fermi_level": {"−1.5 to 0 eV": 0.38, "−0.3 to 0 eV": 0.36, "0 to 0.3 eV": 0.35, "0 to 1.5 eV": 0.32}, "shares_at_the_fermi_level_percent": {"Sn 5p": 41, "Au 5d": 15, "Ba 5d": 13, "Sn 5s": 5, "the rest": 26}, "states_at_the_fermi_level_per_eV_per_atom_of_its_element": {"Ba 5d": 0.39, "Au 5d": 0.086, "Sn 5s": 0.079, "Sn 5p": 0.59}}, "structure": {"cell": {"a": 4.589, "b": 7.356, "c": 11.157}, "sites": [["Ba", "2a", 0, 0, 0], ["Au", "2d", 0.5, 0, 0.5], ["Au", "8l", 0, 0.1887, 0.3712], ["Sn", "4j", 0.5, 0, 0.2555]], "relaxed_in": "r²SCAN", "starting_structure": "a calculated one from the Alexandria database"}, "ground_state": {"method": "r²SCAN", "program": "our DFT code", "energy_above_hull_meV_per_atom": 25, "magnetic_order": "none"}, "notes_on_the_results": {"notes": ["Within 1.5 eV of the Fermi level the density of states, per eV and atom and averaged over about 0.1 eV, is highest (0.44) at the lower end of that range. Within 1.5 eV of the Fermi level it is lowest (0.27) at +1.00 eV.", "The remaining notes are on the crystal's structure and ground state.", "The crystal lies 25 meV per atom above another structure of this formula, one built by analogy with a form of BaAu₅Ge₂, in space group Pnma."]}, "run_times": {"this_property": ["Our DFT code, r²SCAN single point with density of states, 2 runs (8 atoms, 9×9×9 k-mesh, 17×17×17 k-mesh for the density of states): 52 to 55 s each on 16 vCPUs (AMD EPYC).", "Of these, the runs added for the analysis of the shells (methods run: r²SCAN) used 14 vCPU-minutes.", "Of these, the runs added for the analysis of the Fermi level (methods run: r²SCAN) used 15 vCPU-minutes.", "A calculation may also rest on runs that weren't added for it."]}}